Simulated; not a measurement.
{"formula": "ZnSiP2", "space_group": "I-42d", "property": "relaxed structure and ground state", "method": {"name": "vdW-DF3-opt2", "program": "VASP 6.6.1", "in_general": "The crystal is relaxed with density functional theory in VASP, a plane-wave PAW code, using vdW-DF3-opt2, a nonlocal van der Waals functional, with spin. DFT starts from a learned potential's guess (PET-MAD or PET-OMat) where that lies near the starting structure, and from the starting structure too where the guess goes far. A few collinear magnetic orders are tried wherever a moment survives, and the relaxation keeps the starting symmetry unless such an order lowers it. All this is at 0 K, for perfectly ordered crystals, without zero-point energy, spin–orbit coupling or a Hubbard U. VASP gives the energies, forces and stresses, and our own optimiser moves the atoms and the cell, with the stress corrected for the finite cutoff."}, "values": {"volume_Å3_per_atom": 19.02, "density_g_per_cm3": 3.39, "formation_energy_eV_per_atom": -0.326, "band_gap_eV": 1.29, "least_direct_gap_eV": 1.29, "magnetic_order": "none"}, "structure": {"cell": {"a": 5.386, "c": 10.492}, "sites": [["Zn", "4a", 0, 0, 0], ["Si", "4b", 0, 0, 0.5], ["P", "8d", 0.2658, 0.25, 0.125]], "relaxed_in": "vdW-DF3-opt2", "starting_structure": "a calculated one from the Open Quantum Materials Database", "before_relaxation": {"space_group": "I-42d", "cell": {"a": 5.412, "c": 10.493}, "sites": [["Zn", "4a", 0, 0, 0], ["Si", "4b", 0, 0, 0.5], ["P", "8d", 0.2675, 0.25, 0.125]]}}, "notes_on_the_results": {"notes": ["Relaxed ZnSiP₂: space group I-42d, 8 atoms in the primitive cell, 19.02 Å³ per atom, 3.39 g/cm³", "Neighbours: Zn has 4 P at 2.36 Å [ZnP₄ tetrahedron]. Si has 4 P at 2.26 Å [SiP₄ tetrahedron]. P has 2 Si at 2.26 Å and 2 Zn at 2.36 Å. The shortest Zn–Zn distance is 3.76 Å, Zn–Si 3.76 Å and Si–Si 3.76 Å.", "Formation energy: −0.326 eV per atom, from hcp Zn (space group P6_3/mmc), Si (space group Fd-3m) and black P (space group Cmce; measured enthalpies start from red P or else from white P, which lies higher).", "Magnetism: no moments survive from a start with parallel spins.", "Band gap (vdW-DF3-opt2): 1.29 eV, direct, at Γ."]}, "run_times": {"this_calculation": ["VASP, vdW-DF3-opt2 single point, 2 runs (8 atoms): 27 s (147 k-points) and 29 s (32 k-points, spin-polarised, light settings) on 16 vCPUs.", "The learned potential PET-OMat, finite-difference Hessian to precondition DFT's relaxation (8 atoms): 11 s on 4 vCPUs (AMD EPYC).", "VASP, vdW-DF3-opt2 relaxation (8 atoms, 32 k-points, 3 steps): 41 s on 16 vCPUs (AMD EPYC).", "VASP, vdW-DF3-opt2 single point with band energies (8 atoms, 75 k-points, bands at 72 k-points): 40 s on 16 vCPUs (AMD EPYC).", "Together these used 37 vCPU-minutes."]}}